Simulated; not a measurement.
{"formula": "MoSe2", "space_group": "P6_3/mmc", "property": "point defect", "of": {"defect": "interstitial Mo"}, "method": {"name": "DD-RSH-CAM supercell at one k-point, with the atoms held where r²SCAN+rVV10 left them after a search in PBEsol, and corrected for its size", "program": "VASP 6.6.1, with our DFT code for the band gap and the permittivities, and pydefect 0.10.1 for the correction", "known_error": "This sort of defect wasn't checked systematically, but donors' levels deeper than 0.1 eV were 0.4 eV from measured ones on average, and anion vacancies' 0.2 eV."}, "notes": ["Charges from +4 to −4 were calculated, in a supercell of 54 atoms whose images lie 9.9 Å apart. There, at one mean-value k-point, away from Γ, VASP relaxed 25 defect structures with PBEsol, and then, with r²SCAN+rVV10, the best at each charge that the defect held. A relaxation stops, often at its first step in the second functional, once it is predicted to gain under 4 meV more in the first or 8 meV in the second, and that gain is counted. One that runs out of steps may have up to 50 meV left. The size correction (after Kumagai and Oba) uses a static permittivity of 6.5 to 16.3 by axis.", "Each charge's spin was chosen in PBEsol, at a k-point that splits degenerate levels, so a higher one may be the true one. Only the nearest neighbours are listed, so longer bonds may be left out.", "The remaining notes are on the crystal's structure and ground state.", "A real form can lie above another if it is made at high pressure or temperature. DFT can also misrank two forms, as r²SCAN puts rutile above anatase, and hcp Co above bcc."], "caution": "Some of these results are doubtful; see the notes after them.", "structure": {"cell": {"a": 3.309, "c": 13.224}, "sites": [["Mo", "2b", 0, 0, 0.25], ["Se", "4f", "1/3", "2/3", 0.1248]], "relaxed_in": "r²SCAN+rVV10", "starting_structure": "a calculated one from the Materials Project"}, "values": {"host_band_gap_eV": 1.45, "stable_charges": [3, 2, 1, 0], "transition_levels": [{"charges": "+3/+2", "above_valence_band_eV": 0.15, "below_conduction_band_eV": 1.29}, {"charges": "+2/+1", "above_valence_band_eV": 0.91, "below_conduction_band_eV": 0.54}, {"charges": "+1/0", "above_valence_band_eV": 1.3, "below_conduction_band_eV": 0.15}]}, "ground_state": {"method": "r²SCAN+rVV10", "program": "our DFT code", "energy_above_hull_meV_per_atom": 6, "magnetic_order": "none"}, "notes_on_the_results": {"notes": ["The perfect crystal gains by a distortion that a defect or a carrier set off in another calculation, so it is probably unstable at 0 K, and these numbers are for the undistorted form.", "VASP then ran DD-RSH-CAM on nine of the defect's structures and on the perfect cell, with the atoms held. Those are the states that were stable in r²SCAN or might become so, and the hybrid hasn't tested any other charge. The valence-band top is the perfect cell's highest level, moved by r²SCAN's step from its k-point to the true top, and the gap of 1.4 eV is DD-RSH-CAM's by our DFT code. DD-RSH-CAM's share of exact exchange falls from 100% at short range to 8% at long range, which is the inverse of the crystal's electronic permittivity, and is half way between at 0.4 Å. Where a band edge is made of d levels whose shell isn't full, DD-RSH-CAM's gap can be far too wide: by 1 to 3 eV in the monoxides from MnO to NiO (Liu et al., 2020, J. Phys.: Condens. Matter 32, 015502). In our tests it is 0.7 eV too wide in TiO₂, whose shell is empty, and in LiCoO₂, whose cobalt has no moment, it is 6.5 eV where HSE06 gives 4.2.", "As the Fermi level rises through the gap, the defect's charge goes from +3 to +2, then +1, then 0. (+3/+2) lies 0.15 eV above the valence-band top and 1.29 eV below the conduction-band bottom. (+2/+1) lies 0.91 eV above the valence-band top and 0.54 eV below the conduction-band bottom. (+1/0) lies 1.30 eV above the valence-band top and 0.15 eV below the conduction-band bottom. No negative state was found to be stable in the gap (though the crossing (0/−1) lies only 0.02 eV inside the conduction band).", "Counting from the valence-band top, the study from r²SCAN+rVV10's energies, in HSE06's gap of 1.5 eV, has (+3/+2) at 0.12 eV; (+2/+1) at 0.76 eV; (+1/0) at 1.09 eV. That puts (+3/+2) 1.35 eV, (+2/+1) 0.71 eV and (+1/0) 0.38 eV below HSE06's conduction-band bottom. Not all of that study's levels are settled.", "At a charge of +3, with one unpaired electron and 70% of the atoms' spin on one Mo, it has 6 Se at 2.54 Å. At a charge of +2, it has 6 Se at 2.52 Å. At a charge of +1, with one unpaired electron and 46% of the atoms' spin on one Mo, it has 6 Se at 2.52 Å. At a charge of 0, it has 6 Se at 2.51 to 2.53 Å.", "At a charge of −3, DD-RSH-CAM leaves a force of 0.7 eV/Å, net of any in the perfect cell, on an atom of a localised state that misses being stable by 0.23 eV, so that state might gain up to some tenths of an eV by relaxing.", "Where Mo has a partly filled d or f shell, its levels are less sure, since its structures and spins are r²SCAN's, and a hybrid too can misplace such a shell. That near the valence-band top, and at so high a charge, (+3/+2) may not lie in the gap at all, given the error of the correction for the cell's size.", "The remaining notes are on the crystal's structure and ground state.", "The crystal lies 6 meV per atom above another structure of this formula, one from the Materials Project in space group R3m.", "At its size, the gap in r²SCAN+rVV10 is typically 20 to 40% too narrow, by our tests, and can be under half the real one."]}, "run_times": {"this_property": ["Our DFT code, r²SCAN DFPT permittivity and Born charges with their ground state (6 atoms, 128 k-points, 128-point k-mesh for the density and further k-points of its own for the field's response): 27 s on 4 vCPUs (Intel Xeon 6975P-C).", "Our DFT code, RPA@r²SCAN dielectric matrix at one q-point with its ground state (6 atoms, 9 k-points, 1,126 empty bands, 150 eV screening cutoff): 11 s on 16 vCPUs (Intel Xeon).", "Our DFT code, DD-RSH-CAM single point (6 atoms, 128 k-points): 19 s on 16 vCPUs (AMD EPYC).", "Our DFT code, DD-RSH-CAM's screened stand-in single point with band energies (6 atoms, 128 k-points, bands at 3 k-points): 21 s on 16 vCPUs (AMD EPYC).", "Our DFT code, r²SCAN single point, 2 runs (6 atoms): 4 s (98 k-points) and 5 s (363 k-points) on 4 vCPUs (Intel Xeon).", "Our DFT code, r²SCAN single point with band energies, 4 runs (6 atoms): from 3 s (98 k-points, bands at 22 k-points) to 7 s (98 k-points, bands at 70 k-points) on 4 vCPUs, summing to 19 s.", "Our DFT code, HSE06 single point with band energies (6 atoms, 128 k-points, bands at 3 k-points): 32 s on 16 vCPUs (AMD EPYC).", "Our DFT code, r²SCAN DFPT Γ-point phonons, permittivity and Born charges with their ground state (6 atoms, 128 k-points, 128-point k-mesh for the density and further k-points of its own for the field's response): 53 s on 4 vCPUs (AMD EPYC).", "pydefect, finite-size charge corrections, 37 runs: 2 to 3 s each on 4 vCPUs, summing to 78 s.", "Its runs, timed or not, include those on the perfect crystal, and the semilocal search for the defect's structures."]}}